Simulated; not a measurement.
{"formula": "Gd2O2Se", "space_group": "P-3m1", "property": "magnetocrystalline anisotropy and orbital moments", "method": {"name": "r²SCAN with spin–orbit coupling, in the projected form, by second variation, and then self-consistently", "program": "dft", "known_error": "On insulators of Gd and Eu in our tests, the results that passed our checks missed the measured anisotropy by up to 0.4 meV for each such atom. r²SCAN has no unique form for spins that can tilt. On 60 random magnets with small cells, in the DFT code but with older PAW data and coarser k-meshes, the spin–orbit part in its multicollinear form, which we trust less, differed from the projected form's by a median of 21%, and had the other sign for 6."}, "notes": ["A half-filled f shell has next to no orbital moment, so its own anisotropy is small. In our tests on gadolinium and on compounds of it and of europium, the results that passed our checks missed the measured anisotropy by up to 0.4 meV for each such atom in insulators, in r²SCAN, and by up to 1.8 in metals, in PBEsol.", "The anisotropy is for 0 K, and includes the dipolar energy. We haven't tested the orbital moments against measurements.", "The remaining notes are on the crystal's structure and ground state.", "The gap in r²SCAN is typically 20 to 30% too narrow, by our tests.", "r²SCAN can choose the wrong magnetic order, or give one to a crystal that really has none."], "caution": "The crystal's structure or ground state is in some doubt; see the notes after the results.", "values": {"anisotropy_constant_MJ_per_m3": 0.044, "anisotropy_energy_meV_per_magnetic_atom": 0.012, "easy_axis": "a", "hard_axis": "[2 4 −1]", "direction_is_clear_of_the_known_error": false, "orbital_moments_μB": {"spins along a": {"Gd": 0.016}, "spins along [0.50 1 0.95]": {"Gd": 0.016}}}, "structure": {"cell": {"a": 3.891, "c": 6.878}, "sites": [["Gd", "2d", "1/3", "2/3", 0.2898], ["O", "2d", "1/3", "2/3", 0.6251], ["Se", "1a", 0, 0, 0]], "relaxed_in": "r²SCAN", "starting_structure": "a measured one from the Crystallography Open Database"}, "ground_state": {"method": "r²SCAN", "program": "dft", "energy_above_hull_meV_per_atom": 0, "magnetic_order": "antiferromagnetic"}, "notes_on_the_results": {"notes": ["In the calculated order, spins are opposed in 2/3 of the Gd–Gd pairs at 3.66 Å and in 2/3 at 3.89 Å. The real crystal's pattern can be another.", "Spin–orbit coupling is added to the collinear state by second variation, and then self-consistently. In r²SCAN the spin moments within atomic spheres are Gd ±6.86 μB. Without spin–orbit coupling, and on a rough k-mesh, the gap is about 2.5 eV. With the coupling, the narrowest in the self-consistent runs is 2.31 eV.", "The easiest direction comes out as a. Spins along [0.50 1 0.95] cost 0.0124 meV per magnetic atom more, and along [2 4 −1], the hardest, 0.2202. The barrier between the first two is K = 0.044 MJ/m³, to within about 0.001 from the k-points and their smearing. K is less than semilocal functionals can miss by for half-filled f shells, so which direction is easier isn't settled. The order has less symmetry than the crystal, and this is for the domain whose spins are reversed by the shortest step along [110] and kept by that along a.", "In meV per magnetic atom, the energy along [0.50 1 0.95] less that along a is made of +0.0072 from spin–orbit coupling in second variation, +0.0003 from making it self-consistent and +0.0049 from the dipolar fields between the atoms (without a sample's shape). Half the change in each element's spin–orbit energy is Gd −0.0028, O +0.0016, Se −0.0027. That splits what two elements cause together equally between them, and would add up to the first part if second order were exact. Here the shares add up to −0.0039, which is far from it, so they are at best a rough guide to which element causes the anisotropy.", "Orbital moments are means over a site's atoms, projected on orthogonalised (Löwdin) atomic orbitals, in second variation, and positive where parallel to the atom's spin.", "The dipolar part is summed over the spin density of the run without spin–orbit coupling. It leaves out each atom's field on itself, taking an atom to be all the points that lie nearest to it. With touching spheres as the atoms, it would be +0.0042 meV per magnetic atom, in place of +0.0049.", "In its projected form, r²SCAN sees the spin density only along the direction that is being tested, so a tilt of the spins away from that direction has no exchange field.", "The finest k-mesh has 384 points, with a smearing of 0.05 eV. The directions are compared by their free energies at that smearing. The PAW data and the cutoff, of 594 eV, are the defaults of the DFT code.", "The remaining notes are on the crystal's structure and ground state.", "Learned potentials relaxed some other structures of this formula and put them higher, and DFT didn't calculate them, so one may still be lower."]}, "run_times": {"this_property": ["r²SCAN single point (10 atoms, 48 k-points, spin-polarised): 13 s on 8 vCPUs (Intel Xeon).", "NumPy and SciPy, dipolar sum over the spin density: 6 s on 8 vCPUs (Intel Xeon).", "r²SCAN single point with force-theorem magnetic anisotropy, continued from the converged state, 2 runs (10 atoms, 48 k-points, spin-polarised): 40 s and 3.1 min (384-point k-mesh for the non-self-consistent bands) on 8 vCPUs (Intel Xeon).", "r²SCAN+SOC single point, 4 runs (10 atoms, 384 k-points, non-collinear): 4.0 to 5.5 min each on 8 vCPUs (Intel Xeon), summing to 19 min.", "Together these used 3.1 vCPU-hours."]}}